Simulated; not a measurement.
{"formula": "ScAuGa2", "space_group": "P4/mmm", "property": "plasma frequency and Fermi velocity", "method": {"name": "r²SCAN", "program": "The DFT code and BoltzTraP2 26.3.1", "known_error": "In our tests on 28 metals, its plasma frequencies missed the measured ones by 13% in the median and were mostly too high, most of all in the magnets Fe and FeSn, at 1.7 and 2.6 times the measured."}, "notes": ["BoltzTraP2 interpolated the bands from 270 irreducible k-points. The sums over the Fermi surface are at 300 K, without spin–orbit coupling. The plasma frequency is Drude's, unscreened. All electrons are taken to have one mean free path λ, which isn't calculated. Correlations that make electrons heavier are left out."], "structure": {"cell": {"a": 4.119, "c": 4.085}, "sites": [["Sc", "1a", 0, 0, 0], ["Au", "1c", 0.5, 0.5, 0], ["Ga", "2e", 0, 0.5, 0.5]], "relaxed_in": "r²SCAN", "starting_structure": "a calculated one from the Alexandria database"}, "values": {"plasma_frequency_eV": 6.6, "rms_fermi_velocity_1e5_m_per_s": 8.8, "resistivity_times_mean_free_path_1e-16_ohm_m2": 10.2, "lowest_plasma_frequency_eV": 6.11, "highest_plasma_frequency_eV": 6.83, "resistivity_times_mean_free_path_along_best_axis_1e-16_ohm_m2": 9.58, "resistivity_times_mean_free_path_along_worst_axis_1e-16_ohm_m2": 11.8}, "ground_state": {"method": "r²SCAN", "program": "dft", "energy_above_hull_meV_per_atom": 52, "magnetic_order": "none"}, "notes_on_the_results": {"notes": ["The plasma frequency is 6.83 eV in the ab plane and 6.11 along c, with a root mean square of 6.60. On their own k-mesh, these sums have 0.37 states per eV and atom at the Fermi level.", "The resistivity times λ is 9.58 × 10⁻¹⁶ Ω m² in the ab plane and 11.8 along c, with a harmonic mean of 10.2.", "The remaining notes are on the crystal's structure and ground state.", "Another structure of this formula, one from Alexandria in space group Cmcm, lies 48 meV per atom below the crystal."]}, "run_times": {"this_property": ["r²SCAN single point with band energies, 3 runs (4 atoms, 600 k-points): from 9 s (bands at 112 k-points) to 13 s (bands at 320 k-points) on 4 vCPUs (AMD EPYC), summing to 33 s.", "BoltzTraP2, band interpolation and Boltzmann transport, 2 runs (4 atoms, 4 bands): 9 s (270 irreducible k-points) and 10 s (112 irreducible k-points) on 4 vCPUs (AMD EPYC).", "Together these used 3.5 vCPU-minutes."]}}